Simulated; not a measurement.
{"formula": "MgS", "space_group": "F-43m", "property": "quasiparticle band gap", "method": {"name": "G₀W₀ from r²SCAN, without phonons or spin–orbit coupling", "program": "dft", "known_error": "In our tests on 44 semiconductors without heavy atoms, none an oxide, G₀W₀ from r²SCAN missed the measured band gap by 0.15 eV on average, and was more often too wide."}, "notes": ["Excitons absorb light below this gap: by some tens of meV in a covalent semiconductor, by up to several tenths of an eV in an oxide, and by 1 to 4 eV where molecular ions or separate groups, such as NO₂⁻ or VO₄³⁻, hold them.", "The DFT code gives the quasiparticle levels, and our own scripts extrapolate them in plane waves and k-points and interpolate them onto a denser mesh of k-points."], "structure": {"cell": {"a": 5.663}, "sites": [["Mg", "4a", 0, 0, 0], ["S", "4c", 0.25, 0.25, 0.25]], "relaxed_in": "r²SCAN", "starting_structure": "a calculated one from the Open Quantum Materials Database"}, "values": {"band_gap_eV": 5.55, "gap_type": "direct", "valence_top_at": "Γ", "conduction_bottom_at": "Γ", "least_direct_gap_eV": 5.55, "numerical_error_eV": 0.05, "quasiparticle_weight_at_valence_top": 0.79, "quasiparticle_weight_at_conduction_bottom": 0.83, "gap_between_the_same_states_in_r²SCAN_eV": 4.14, "gap_between_the_same_states_with_bare_exchange_eV": 10.7}, "ground_state": {"method": "r²SCAN", "program": "dft", "energy_above_hull_meV_per_atom": 31, "band_gap_eV": 4.14, "magnetic_order": "none"}, "notes_on_the_results": {"notes": ["On 128 k-points, with the screening and the empty bands cut off at 100 eV, G₀W₀'s gap is an unconverged 5.33 eV. Extrapolating the mesh, from 64 and 128 points, changes that by +0.01 eV. Extrapolating the basis, by runs with harder PAW files and cutoffs of up to 600 eV on a coarser mesh, changes it by +0.21 eV. The numerical error is about ±0.05 eV, mostly from the basis.", "The remaining notes are on the crystal's structure and ground state.", "The crystal lies 31 meV per atom above another structure of this formula, a measured one (COD 9008672) in space group Fm-3m."]}, "run_times": {"this_property": ["G₀W₀@r²SCAN quasiparticle energies with their ground state, 6 runs (2 atoms): from 4 s (2×2×2 k-mesh, 111 bands, 100 eV screening cutoff) to 23 s (2×2×2 k-mesh, 1,523 bands, 600 eV screening cutoff) on 4 vCPUs (Intel Xeon), summing to 56 s.", "r²SCAN single point with band energies (2 atoms, 6×6×6 k-mesh, bands at 9 k-points): 5 s on 4 vCPUs (Intel Xeon Platinum 8259CL).", "Together these used 4.1 vCPU-minutes."]}}